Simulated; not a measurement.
{"title": "A matched pair for the selective deposition of Ru: Ru(tmm)(CO)₃, with Hacac as the inhibitor, on Co(0001) and on SiO₂", "precursor": "Ru(tmm)(CO)₃ [tricarbonyl(trimethylenemethane)ruthenium]", "inhibitor": "Hacac [acetylacetone (enol)]", "co-reactant": "H₂ [hydrogen]", "series": ["Selective deposition: Ru(tmm)(CO)₃ [tricarbonyl(trimethylenemethane)ruthenium], after Hacac [acetylacetone (enol)], on two surfaces. The first is each member in turn, and the second is amorphous SiO₂ with 4.1 OH per nm²", "Selective deposition: each precursor, after Hacac [acetylacetone (enol)], on two surfaces. The first is bare Co(0001), and the second is amorphous SiO₂ with 4.1 OH per nm²", "Selective deposition: Ru(tmm)(CO)₃ [tricarbonyl(trimethylenemethane)ruthenium], after each inhibitor, on two surfaces. The first is bare Co(0001), and the second is amorphous SiO₂ with 4.1 OH per nm²"], "method": "Plane-wave PAW DFT, on periodic slabs. Learned potentials quenched any glass and proposed the poses and paths, and r²SCAN+rVV10 refined the lowest, so it gives the structures, bond lengths and charges. The other functionals' energies are single points on those structures, with hybrids only where the slab has a gap. A lower pose or path may exist, and only a few sorts of first reaction were searched. On a layer those were up to three sorts at what is left of the surface, and one attack on the inhibitor.", "known_errors": "Such calculations failed our test of whether they predict a measured selectivity. A kinetic rule, which we fixed beforehand, turned their energies into a call of growth on one surface, on the other, or with no selectivity. It was right for 22 of 50 published cases (44%), where always saying “no selectivity” is right for 25. Of the 25 selective cases it got 6 and had 3 backwards, and it called 9 of the other 25 selective. Where all the functionals agreed it was right for 19 of 38. On 24 further cases it got 11, as does that same guess. This tests the slabs, the energies and that rule together, and says nothing of any one energy's accuracy. The simpler comparisons of rates that are given here weren't tested themselves, and neither they nor the methods' agreement should be read as a forecast of whether or where a film grows. Each surface is one small, ideal patch, which is taken to stay as it is. A rate is that of the most reactive site that was found, however scarce, so a face with few such sites can seem as reactive as one with many. Steps, grain boundaries, dirt, later reactions, the precursor's decomposition in the gas and the growth of nuclei are left out, so a ratio of first steps' rates isn't a film's selectivity. This method's transition states missed our check against measurements: r²SCAN+rVV10 put 18 of 19, mostly of small molecules on silicon and metals, lower against the gas than experiments do, and was off by 0.38 eV on average (76% of their mean size, or 3.7 decades in a rate at 250 °C), and rev-vdW-DF2 by 0.30 eV (59%). A second check judged r²SCAN+rVV10's mean errors by pass marks that we fixed beforehand. Its measurements are mostly of small molecules, and its desorptions mostly of weakly bound ones, near 200 K. The 55 free-energy barriers to desorption from metals were 22% off, mostly too high, which passes, but is no better than guessing one value for all (rev-vdW-DF2 was 30% off, mostly too low, and misses). Without Au and Ag r²SCAN+rVV10's error is 32%, which would miss. The 31 on bare oxides and graphite were 18% off, which passes (rev-vdW-DF2 was 29% off, and misses). The 20 prefactors of desorption were 1.5 decades off, mostly too high, which only just passes, but is no better than guessing one value for all. The 16 free-energy barriers to a first reaction on metals were 26% off, mostly too low, which misses (rev-vdW-DF2 was 26% off, mostly too low, and misses). The 14 free-energy barriers to a layer's decomposition on metals were 51% off, mostly too high, which misses, and is no better than guessing one value for all (rev-vdW-DF2 was 50% off, and misses). The worst was four times too high, in a perfect layer that left its fragments no free site, and 3 more layers gave no value. The 10 chances that a precursor reacts at a collision were 4.2 decades off, too high in 8, which misses, and is no better than guessing one value for all (rev-vdW-DF2 was 4.0 decades off, too high in 8, and misses). About half of those references are our estimates from the dose that saturates a face, whereas the calculation is for its best site. The 12 chances that H₂ or CH₄ reacts at a collision with a metal were 1.6 decades off, too high in 12, which passes (rev-vdW-DF2 was 1.0 decades off, too high in 10, and passes). The 43 full layers' densities were 27% off, which misses. On metals the outcome was right for 42 of 43 molecules that react on heating, and 18 of 27 that leave whole, which misses. Another 5 of its slowest cases hadn't ended. No rate was checked for a precursor of Mo, Ru or Hf, on a native oxide, or for any precursor on a layer. The SiO₂ slab isn't in its lowest form. The values here count from the slab as it was prepared, unless they say otherwise.", "definitions": "Energies are electronic ones, in eV, with no zero-point term. A binding energy, a top and a reaction energy count from the surface and the molecule apart, and are negative where they lie lower. A reaction's top is its highest saddle, or what stands in for one, and its products may lie higher still. Its barrier is that top above the whole molecule's bound state, as it's given. No barrier was searched between that state and the gas or a path's start, so the desorption barrier is taken as the binding's size. A reaction's values are those of the site where its path was followed, and its product may lie lower at another. A table of the fastest reaction's rates takes each method's own fastest at each temperature. But on a layer each reaction's way in from the gas was followed too, and gives the top where it's the harder step. A layer's loss counts from the intact layer, with any co-reactant apart. It's that of one of the better-held molecules, so a weaker one may go sooner, and the last ones later. A method that has no value for it is given r²SCAN+rVV10's in the fates. Those and the uptakes are a freshly dosed layer's, before any co-reactant. A star marks what is bound to the surface, and ·H a molecule or ligand that has taken up a hydrogen.", "rates": {"about": "Rates are by transition-state theory, from each named method's energies on r²SCAN+rVV10's structures, with a value for each temperature. The spread is the range of the methods' logarithms. rev-vdW-DF2 and optB88-vdW are close kin, so their agreement shows little. Gases are ideal, with their translation, rigid rotation, symmetry number and spin. Calculated vibrations are r²SCAN+rVV10's harmonic ones, of the whole molecule and of the surface's light atoms that it engages. A small imaginary one counts as real, and any under 50 cm⁻¹ is raised to that. Estimated vibrations come from a rule of ours, which turns a gas's rigid motions into soft vibrations and is fitted to calculated ones, so their prefactors are only typical ones. On 919 calculated states, most of them outside that fit, it misses the free energy's thermal part by 12% on average (about 13-fold in a rate at 280 °C), and by far more with bulky ligands, so it's shifted to match a like calculated state where there is one. For a bulky precursor that is bonded or reacting on an insulator's layer, that shift instead comes from fits of ours to how tightly its structure is held, made on about 4,000 calculated states. With each face left out in turn, they miss those states' thermal part by 5% on average (about threefold in a rate at 250 °C). They're less sure in the most crowded states, and at a top that is no saddle. On a conductor's layer the same fits are used, and are less sure, since they were made on insulators. They're corrected there by half of their mean miss on the clean face, for that precursor or else for others. Every site is taken to cover 0.2 nm², to match the calculated one, to ignore its neighbours and to trap each molecule that strikes it while it's empty. Desorption follows from that by detailed balance. “At once” marks a constant over kT/h, about 10¹³ s⁻¹, where this theory fails and no spread is given. A reaction's rate is how fast an unreacted site is converted for good, if that were its only reaction. A product can fall back until its by-product leaves, or until a further step uses it up, which is assumed to take a second. Only the time that a site spends unreacted is counted, so a rate can exceed that step's. A layer's group that leaves as a molecule counts as lost only once it's in the gas. An H atom that splits off an arriving molecule on a metal is assumed not to return. The rate includes the wait for a molecule, so it can't exceed the collisions, and methods that all reach that limit may still differ on the barrier. Tunnelling, other conformers and a weakly bound molecule's free gliding are left out, so the spread isn't the whole error. These are single steps on an ideal face, and not rates of growth.", "celsius": [150, 250, 350], "pressures_Pa": {"precursor": 10, "inhibitor": 100, "co-reactant": 100}}, "surfaces": {"Co(0001)": {"is": "bare Co(0001)", "work_function_eV": {"r²SCAN+rVV10": 5.11}}, "SiO₂": {"is": "amorphous SiO₂ with 4.1 OH per nm²", "note": "This is one patch of 1.5 nm² of one glass, whose sites differ from each other and from other patches'. It has strained small rings, and hollows about 5 Å deep.", "its_form_here": "These are the values of another form of the surface, 0.02 eV below the prepared one in r²SCAN+rVV10, to which it relaxed once a molecule was taken off.", "slab's_band_edges_from_the_vacuum_eV": {"r²SCAN+rVV10": {"highest_filled": -7.92, "lowest_empty": -1.73}, "HSE06-D3(BJ)": {"highest_filled": -8.86, "lowest_empty": -1.55}}}}, "precursor_on_the_clean_surfaces": {"Co(0001)": {"cell": "0.84 nm², 64 atoms before the gas, 3×3 k-points and 540 eV", "doubts": ["Some of these results are doubtful; see the notes after them."], "whole_molecule": {"held_by": "7 bonds between its C and the face's Co and 4 bonds between its Ru and the face's Co", "shortest_distances_Å": {"its C to the face's Co": 1.92, "its Ru to the face's Co": 2.51}, "its_most_stretched_bond": "Ru–C, by 59%", "bader_charge_of_the_bound_molecule_e": -1.23, "binding_energy_eV": {"r²SCAN+rVV10": -3.01, "rev-vdW-DF2": -2.68, "optB88-vdW": -2.54, "spread": "0.47 eV (16%)"}, "vibrations": "calculated", "desorption": {"log10_prefactor_per_second_at_250_C": 18.6, "log10_rate_constant_per_second": {"r²SCAN+rVV10": [-17.8, -10.9, -6.1], "rev-vdW-DF2": [-13.8, -7.6, -3.4], "optB88-vdW": [-12.2, -6.3, -2.3], "spread": [5.6, 4.6, 3.8]}}}, "fastest_reaction_by_r²SCAN+rVV10_at_250_C": {"equation": "Ru(tmm)(CO)₃ → C₇H₅O₃Ru* + H*, by C–H scission", "doubts": ["Some of these results are doubtful; see the notes after them."], "sort": "scission of one of its C–H bonds", "lengths_at_its_top_Å": {"C–H, parting": 1.73}, "reaction_energy_eV": {"r²SCAN+rVV10": -2.9, "rev-vdW-DF2": -2.62, "optB88-vdW": -2.41, "spread": "0.49 eV (17%)"}, "vibrations": "calculated and estimated", "log10_prefactor_per_second_at_250_C": 13.3, "notes_on_the_results": {"doubts": ["By r²SCAN+rVV10 at 250 °C its H could return within a second, so its rate holds only if that H is carried off."]}}, "other_reactions": [{"equation": "Ru(tmm)(CO)₃ → Ru(tmm)(CO)₂* + CO*", "r²SCAN+rVV10": {"reaction_energy_eV": -3.2}, "notes_on_the_results": {"doubts": ["At 250 °C its product mostly falls back."]}}], "notes_on_the_results": {"doubts": ["The bound molecule has a bond far longer than in the gas (Ru–C, by 59%), so it's only loosely called whole. Its binding, and the barriers that count from it, are those of a molecule that has already opened or partly come apart."]}}, "SiO₂": {"whole_molecule": {"held_by": "1 hydrogen bond between its O and the face's H", "shortest_distances_Å": {"its O to the face's H": 2.04}, "bader_charge_of_the_bound_molecule_e": 0.04, "binding_energy_eV": {"r²SCAN+rVV10": -0.86, "rev-vdW-DF2": -0.73, "optB88-vdW": -1.06, "HSE06-D3(BJ)": -0.93, "ωB97M-V": -0.89, "spread": "0.33 eV (38%)"}, "vibrations": "calculated", "desorption": {"log10_prefactor_per_second_at_250_C": 17.6, "log10_rate_constant_per_second": {"r²SCAN+rVV10": [8.8, 10.5, 11.6], "rev-vdW-DF2": [10.3, 11.7, 12.7], "optB88-vdW": [6.3, 8.5, 9.9], "HSE06-D3(BJ)": [7.9, 11.0], "ωB97M-V": [8.4, 10.2, 11.4]}}}, "fastest_reaction_by_r²SCAN+rVV10_at_250_C": {"equation": "O–H* + Ru(tmm)(CO)₃ → O–Ru(CO)₃(tmm·H)*", "doubts": ["Some of these results are doubtful; see the notes after them."], "sort": "addition of the face's O–H to its tmm ligand and its Ru", "lengths_at_its_top_Å": {"O–H, parting": 1.51, "H–C, forming": 1.3, "Ru–O, forming": 3.41}, "bader_charge_of_the_gas's_atoms_at_its_end_e": 0.73, "reaction_energy_eV": {"r²SCAN+rVV10": -1.23, "rev-vdW-DF2": -1.05, "optB88-vdW": -1.39, "HSE06-D3(BJ)": -1.19, "ωB97M-V": -1.33, "spread": "0.34 eV (28%)"}, "vibrations": "calculated", "notes_on_the_results": {"doubts": ["By r²SCAN+rVV10 at 250 °C its product mostly falls back, so its rate rests on the assumed further step, and would be higher if that is quicker.", "Its reaction energy is that of a lower form of the product, to which no way was calculated."]}}, "other_reactions": [{"equation": "Ru(tmm)(CO)₃ → Ru(tmm)(CO)₂* + CO", "doubts": ["Some of these results are doubtful; see the notes after them."], "r²SCAN+rVV10": {"reaction_energy_with_the_by_product_in_the_gas_eV": 0.93}, "notes_on_the_results": {"doubts": ["Its saddle is very loose, or another motion's."]}}]}}, "inhibitor_on_the_clean_surfaces": {"Co(0001)": {"cell": "0.84 nm², 64 atoms before the gas, 3×3 k-points and 540 eV", "whole_molecule": {"held_by": "4 bonds between its C and the face's Co and 2 bonds between its O and the face's Co", "shortest_distances_Å": {"its C to the face's Co": 1.98, "its O to the face's Co": 2.07}, "its_most_stretched_bond": "C–O, by 9%", "bader_charge_of_the_bound_molecule_e": -0.74, "binding_energy_eV": {"r²SCAN+rVV10": -1.35, "rev-vdW-DF2": -1.01, "optB88-vdW": -1.0, "spread": "0.35 eV (26%)"}, "vibrations": "calculated", "desorption": {"log10_prefactor_per_second_at_250_C": 19.0, "log10_rate_constant_per_second": {"r²SCAN+rVV10": [3.4, 6.4, 8.4], "rev-vdW-DF2": [7.5, 9.7, 11.2], "optB88-vdW": [7.6, 11.2]}}}, "fastest_reaction_by_r²SCAN+rVV10_at_250_C": {"equation": "Hacac → C₅H₇O₂* + H*, by C–H scission", "doubts": ["Some of these results are doubtful; see the notes after them."], "sort": "scission of one of its C–H bonds", "lengths_at_its_top_Å": {"C–H, parting": 1.49}, "bader_charge_of_the_gas's_atoms_at_its_end_e": -1.11, "vibrations": "calculated", "log10_prefactor_per_second_at_250_C": 12.4, "notes_on_the_results": {"doubts": ["By r²SCAN+rVV10 at 250 °C its H could return within a second, so its rate holds only if that H is carried off.", "Its reaction energy is that of a lower form of the product, to which no way was calculated."]}}, "other_reactions": [{"equation": "Hacac → acac* + H*, by O–H scission"}]}, "SiO₂": {"whole_molecule": {"held_by": "1 hydrogen bond between its O and the face's H", "shortest_distances_Å": {"its O to the face's H": 1.67}, "bader_charge_of_the_bound_molecule_e": 0.05, "binding_energy_eV": {"r²SCAN+rVV10": -1.15, "rev-vdW-DF2": -1.07, "optB88-vdW": -1.32, "HSE06-D3(BJ)": -1.18, "ωB97M-V": -1.15, "spread": "0.25 eV (22%)"}, "vibrations": "calculated", "desorption": {"log10_prefactor_per_second_at_250_C": 18.1, "log10_rate_constant_per_second": {"r²SCAN+rVV10": [5.5, 7.9, 9.5], "rev-vdW-DF2": [6.5, 8.7, 10.2], "optB88-vdW": [3.5, 6.3, 8.2], "HSE06-D3(BJ)": [5.1, 7.6, 9.3], "ωB97M-V": [5.5, 7.9, 9.6], "spread": [3.0, 2.4, 2.0]}}}, "fastest_reaction_by_r²SCAN+rVV10_at_250_C": {"equation": "OH* + Hacac → acac* + H₂O", "doubts": ["Some of these results are doubtful; see the notes after them."], "sort": "condensation of its O–H with the face's O–H group", "lengths_at_its_top_Å": {"O–H, parting": 1.37, "Si–O, parting": 1.82, "H–O, forming": 1.07, "Si–O, forming": 1.77}, "desorption_barrier_of_the_by_product_eV": {"r²SCAN+rVV10": 0.53, "rev-vdW-DF2": 0.36, "optB88-vdW": 0.45, "HSE06-D3(BJ)": 0.33, "ωB97M-V": 0.49, "spread": "0.20 eV (38%)"}, "vibrations": "calculated", "log10_prefactor_per_second_at_250_C": 11.8, "notes_on_the_results": {"doubts": ["A stretch of its way has no located saddle, and a higher one may lie there."]}}, "other_reactions": [{"equation": "Hacac → acac* + H*, by O–H scission, opening one of the face's Si–O bonds", "notes_on_the_results": {"doubts": ["At 250 °C its product mostly falls back."]}}]}}, "inhibitor_layers": {"Co(0001)": {"form": "a layer of C₅H₇O₂ from Hacac, held by C–Co and O–Co bonds (Hacac → C₅H₇O₂* + ½ H₂)", "molecules_in_the_cell": 4, "molecules_per_nm2": 2.7, "height_Å": 4.0, "bonds_to_the_face": {"C–Co": {"for_each_molecule": 3.0, "mean_Å": 2.1}, "O–Co": {"for_each_molecule": 4.5, "mean_Å": 2.06}}, "share_of_the_face_hidden_from_above": 0.92, "widest_opening_from_above_Å": 1.2, "widest_opening_with_one_missing_Å": 4.4, "energy_of_adding_the_first_eV": {"r²SCAN+rVV10": -1.78, "rev-vdW-DF2": -1.13, "optB88-vdW": -1.17, "spread": "0.65 eV (37%)"}, "loss_by_H₂": {"equation": "C₅H₇O₂* + H₂ → Hacac + H*", "doubts": ["Some of these results are doubtful; see the notes after them."], "reaction_energy_with_the_by_product_in_the_gas_eV": {"r²SCAN+rVV10": 0.65, "rev-vdW-DF2": 0.42, "optB88-vdW": 0.58, "spread": "0.23 eV (35%)"}, "vibrations": "calculated", "log10_rate_per_molecule_per_second": {"r²SCAN+rVV10": [-9.9, -7.3, -5.5], "rev-vdW-DF2": [-8.4, -6.0, -4.5], "optB88-vdW": [-9.5, -6.9, -5.2], "spread": [1.5, 1.3, 1.0]}, "notes_on_the_results": {"doubts": ["The layer is crowded, in that its weakest molecule gains 0.7 eV less than a lone one in r²SCAN+rVV10. Any one molecule's loss can relieve that, so a fast loss may only thin the layer."]}}}, "SiO₂": {"doubts": ["Some of these results are doubtful; see the notes after them."], "molecules_in_the_cell": 1, "molecules_per_nm2": 0.7, "height_Å": 4.3, "bonds_to_the_face": {"O–Si": {"for_each_molecule": 2.0, "mean_Å": 1.82}}, "hydrogen_bonds": {"the face's O–H to its O": {"for_each_molecule": 1.0, "mean_Å": 1.97}}, "share_of_the_face_hidden_from_above": 0.24, "widest_opening_from_above_Å": 8.0, "face's_protons_left_in_the_cell": {"O–H": 7}, "energy_of_adding_the_first_eV": {"r²SCAN+rVV10": -1.19, "rev-vdW-DF2": -1.0, "optB88-vdW": -1.19, "HSE06-D3(BJ)": -1.16, "ωB97M-V": -1.25, "spread": "0.25 eV (21%)"}, "notes_on_the_results": {"doubts": ["By r²SCAN+rVV10 this form wouldn't be taken up in 100 s at 100 Pa and then stay for a second, between 100 and 300 °C, so the layer may not form.", "The layer that we call full hides 24% of the face, not counting the face's own groups, and has an opening 8.0 Å wide. One more molecule can be added, and only our criterion on its energy stops the layer there."]}}}, "precursor_on_a_full_layer": {"Co(0001)": {"cell": "1.47 nm², with 168 atoms in the slab and its layer, 2×2 k-points and a cutoff of 540 eV", "whole_molecule": {"held_by": "no bond or hydrogen bond, going by distances", "shortest_distances_Å": {"its H to an inhibitor's O": 2.49}, "height_of_its_Ru_above_the_undisturbed_layer's_highest_heavy_atom_Å": 3.4, "bader_charge_of_the_bound_molecule_e": -0.01, "binding_energy_eV": {"r²SCAN+rVV10": -0.54, "rev-vdW-DF2": -0.44, "optB88-vdW": -0.63, "spread": "0.19 eV (35%)"}, "vibrations": "estimated", "desorption": {"log10_rate_constant_per_second": {"r²SCAN+rVV10": [12.4, "at once", "at once"], "rev-vdW-DF2": ["at once", "at once", "at once"], "optB88-vdW": [11.4, 12.6, "at once"]}}}, "other_reactions": [{"equation": "[C₅H₇O₂]* + Ru(tmm)(CO)₃ → [C₅H₇O₂]Ru(tmm)(CO)₂* + CO, where the inhibitor's group is in square brackets", "doubts": ["Some of these results are doubtful; see the notes after them."], "r²SCAN+rVV10": {"reaction_energy_with_the_by_product_in_the_gas_eV": 1.45}, "notes_on_the_results": {"doubts": ["Its saddle wasn't followed down to the reactants and the products."]}}]}, "SiO₂": "It wasn't calculated, since this layer isn't shown to stay at any of these temperatures, by any of the methods."}, "precursor_on_a_layer_with_one_molecule_missing": {"Co(0001)": {"cell": "1.47 nm², with 154 atoms in the slab and its layer, 2×2 k-points and a cutoff of 540 eV", "doubts": ["Some of these results are doubtful; see the notes after them."], "whole_molecule": {"held_by": "bonding of its C to the face's Co, bonding of its Ru to the face's Co and bonding of its O to the face's Co", "shortest_distances_Å": {"its C to the face's Co": 1.95}, "height_of_its_Ru_above_the_undisturbed_layer's_highest_heavy_atom_Å": -0.9, "bader_charge_of_the_bound_molecule_e": -1.7, "binding_energy_eV": {"r²SCAN+rVV10": -2.04, "rev-vdW-DF2": -2.09, "optB88-vdW": -2.3, "spread": "0.26 eV (13%)"}, "vibrations": "estimated", "desorption": {"log10_prefactor_per_second_at_250_C": 19.2, "log10_rate_constant_per_second": {"r²SCAN+rVV10": [-4.8, -0.2, 2.9], "rev-vdW-DF2": [-5.3, -0.6, 2.6], "optB88-vdW": [-7.9, -2.7, 0.8], "spread": [3.1, 2.5, 2.1]}}}, "fastest_reaction_by_r²SCAN+rVV10_at_250_C": {"equation": "Ru(tmm)(CO)₃ → C₇H₅O₃Ru* + H*, by C–H scission", "doubts": ["Its product was made from a whole precursor that had reached the metal, by moving one H atom, and no path to that form was searched.", "Some of these results are doubtful; see the notes after them."], "sort": "scission of one of its C–H bonds", "lengths_at_its_top_Å": {"C–H, parting": 1.66}, "reaction_energy_eV": {"r²SCAN+rVV10": -1.93, "rev-vdW-DF2": -2.09, "optB88-vdW": -2.28, "spread": "0.35 eV (18%)"}, "vibrations": "estimated", "log10_prefactor_per_second_at_250_C": 12.8, "notes_on_the_results": {"doubts": ["By r²SCAN+rVV10 at 250 °C its H could return within a second, so its rate holds only if that H is carried off.", "Its saddle wasn't followed down to the reactants and the products.", "The search moved inhibitors by up to 2.1 Å across the face, and the energies include that. No barrier to those moves was calculated, so the layer may block more than this shows."]}}, "other_reactions": [{"equation": "[C₅H₇O₂]* + Ru(tmm)(CO)₃ → [C₅H₇O₂]Ru(tmm)(CO)₂* + CO, where the inhibitor's group is in square brackets, and the product has changes beyond this equation (1 more CO parted from the Ru)", "doubts": ["Some of these results are doubtful; see the notes after them."], "r²SCAN+rVV10": {"reaction_energy_with_the_by_product_in_the_gas_eV": -0.27}, "notes_on_the_results": {"doubts": ["No barrier was found.", "That nothing hinders its way from the gas is the learned potential's finding alone.", "Other bonds changed too, or an inhibitor was pushed up, and the energies include that."]}}], "notes_on_the_results": {"doubts": ["The search moved inhibitors by up to 1.9 Å across the face, and the energies include that. No barrier to those moves was calculated, so the layer may block more than this shows."]}}, "SiO₂": "It wasn't calculated, since this layer isn't shown to stay at any of these temperatures, by any of the methods."}, "comparison": {"about": "These are calculated steps on ideal slabs, and no forecast of whether or where a film grows, even where the methods agree. A rule that we built on such steps called 22 of 50 published cases of selective deposition rightly (44%), where always saying “no selectivity” gets 25. What follows comes from the same states as the rates above. The precursor's uptake is how often an empty site gains it for at least a second. Where the bound molecule stays that long, every collision is assumed to count, less any that a calculated saddle before that state turns back. Otherwise it's the collisions times the chance of its likeliest reaction that leaves its central atom there. It has a range where a product can fall back or carry that atom off, or where the whole molecule, if it ignored its neighbours, would fill most sites but leaves within a second, as the further step that uses that state up takes a second or no time. Where r²SCAN+rVV10 has a by-product leave within that second, its calculated exit is the further step, and gives no range. By our own criterion the inhibitor stays where a lone molecule takes the layer's form within 100 s at 100 Pa, and then can't return to the gas within a second. A form that loses an H to a metal, or an acidic one to a bare metallic nitride's N or a metal's adsorbed O (whose hop to the metal is assumed), stays instead unless it's over 0.2 eV uphill in free energy, with that H adsorbed or gone as H₂ at 0.1 Pa, and always where we lack the H's energy. The layer is then taken to be complete, unless heat removes one of its molecules, or takes one over the top of a scission on a metal (other than a β hydrogen's), within a second, which may only thin it, and the precursor then has no rate. Nor has it where a form that wouldn't last crosses such a top, or loses one of two fragments other than H, sooner than it returns to the gas. Otherwise, where no form stays the surface is taken to be clean, though a few molecules may still break there, and where only another form does, whose layer wasn't calculated, the precursor has no rate. A layer is full by our own cut-off on what a further molecule gains, and a missing molecule's site is as it was before the inhibitor came. Further bonds, cross-links and reactions of a molecule's leftover ligands are left out, and only a few sorts of loss were searched. A form that has given off a by-product is assumed not to return, though on a hydroxylated oxide it might, by taking a neighbouring OH's proton.", "the_inhibitor's_fate": {"Co(0001)": {"note": "These leave out its decomposition, which has no calculated rate.", "r²SCAN+rVV10": ["stays unless it decomposes", "stays unless it decomposes", "stays unless it decomposes"], "rev-vdW-DF2": ["stays unless it decomposes", "stays but may not fill its layer", "stays but may not fill its layer"], "optB88-vdW": ["stays unless it decomposes", "stays unless it decomposes", "stays but may not fill its layer"]}, "SiO₂": {"r²SCAN+rVV10": ["reacts too slowly to stay", "doesn't stay", "doesn't stay"], "rev-vdW-DF2": ["reacts too slowly to stay", "doesn't stay", "doesn't stay"], "optB88-vdW": ["reacts too slowly to stay", "doesn't stay", "doesn't stay"], "HSE06-D3(BJ)": ["reacts too slowly to stay", "doesn't stay", "doesn't stay"], "ωB97M-V": ["reacts too slowly to stay", "reacts too slowly to stay", "doesn't stay"]}}, "log10_of_the_precursor's_uptake_on_Co(0001)_over_that_on_SiO₂": {"without the inhibitor": {"r²SCAN+rVV10": [7.6, 8.0, "7.0 to 9.6"], "rev-vdW-DF2": [8.5, "7.9 to 9.6", "7.5 to 11.0"], "optB88-vdW": [4.5, "4.7 to 6.4", "4.8 to 8.3"], "spread": [4.0, 3.3, 2.7]}}, "at_250_C": {"the inhibitor": "By r²SCAN+rVV10, on Co(0001) the inhibitor stays unless it decomposes, and on SiO₂ it doesn't stay. On Co(0001) no rate is given for the layer's loss by heat. On SiO₂ the inhibitor would react in about 10^3.6 s, so a longer dose or a slightly lower barrier would leave some of it.", "without the inhibitor": "By r²SCAN+rVV10, on Co(0001) the precursor binds by 3.0 eV and stays, and is assumed to be taken up at every collision, which is an upper limit, as any barrier on its way in is left out. On Co(0001) its bound state already has a bond far longer than in the gas, and so is partly reacted. On SiO₂ the precursor is taken up by reacting (O–H* + Ru(tmm)(CO)₃ → O–Ru(CO)₃(tmm·H)*), at about 10^-4 s⁻¹. Its calculated uptake is at least tenfold faster on Co(0001) by all 3 methods."}}, "run_times": {"about": "Measured hours of all the calculations that this pair draws on, most of which other records share. A card is a GPU.", "programs": ["dft", "dft", "PET-MAD-S 1.6.0", "PET-OMat-S 1.0.0", "simple-dftd3 1.7"], "r²SCAN+rVV10": {"core_hours": 3675.5}, "rev-vdW-DF2": {"core_hours": 177.7}, "optB88-vdW": {"core_hours": 182.58}, "HSE06-D3(BJ)": {"core_hours": 1.41, "card_hours": 0.1}, "ωB97M-V": {"core_hours": 5.08, "card_hours": 0.23}, "searches, and other runs": {"core_hours": 710.18, "card_hours": 0.29}}}